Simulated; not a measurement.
{"formula": "Ra4SeS3", "space_group": "Cmmm", "property": "electric field gradients and quadrupole couplings", "method": {"name": "r²SCAN+rVV10", "program": "dft", "known_error": "In our tests on 74 crystals, 83 quadrupole couplings of various elements lay typically 10% from the measured ones, and within 25% four times in five, though small ones can be far off."}, "notes": ["The gradients are for atoms at rest. Vzz is the tensor's principal value of largest size. A coupling is the size of eQVzz/h, for the isotope's tabulated quadrupole moment Q (Stone, IAEA, INDC(NDS)-0833, 2021). A site's number counts its element's sites in the structure's order.", "We haven't compared a gradient at Ra1 and Ra2 with measurement, so the known error doesn't cover it.", "The values leave out spin–orbit coupling.", "The remaining notes are on the crystal's structure and ground state.", "Nearly all the compounds of Ra from which the hull is built are copies of like elements' compounds, so a missing competing phase is likelier than usual.", "The gap in r²SCAN+rVV10 is typically 20 to 30% too narrow, by our tests.", "With spin–orbit coupling a gap in r²SCAN+rVV10 is usually too narrow, so it needn't be nearer the real one than the gap without."], "caution": "Some of these results are doubtful; see the notes after them.", "values": {"sites": {"Ra1": {"Vzz_1e21_V_per_m2": 1.19, "asymmetry": 0.32}, "Ra2": {"Vzz_1e21_V_per_m2": -1.17, "asymmetry": 0.08}, "Se": {"Vzz_1e21_V_per_m2": 0.33, "asymmetry": 0.87}, "S1": {"Vzz_1e21_V_per_m2": -0.134, "asymmetry": 0.92, "Vzz_axis": "along a", "isotope": "33S", "quadrupole_coupling_size_MHz": 0.226, "highest_NQR_line_MHz": 0.128}, "S2": {"Vzz_1e21_V_per_m2": 0.21, "asymmetry": 0.93, "Vzz_axis": "at 44° to its shortest bond (to Ra)", "isotope": "33S", "quadrupole_coupling_size_MHz": 0.355, "highest_NQR_line_MHz": 0.202}}}, "structure": {"cell": {"a": 9.392, "b": 13.282, "c": 4.695}, "sites": [["Ra", "4g", 0.2445, 0, 0], ["Ra", "4j", 0, 0.2473, 0.5], ["Se", "2c", 0.5, 0, 0.5], ["S", "2d", 0, 0, 0.5], ["S", "4e", 0.25, 0.25, 0]], "relaxed_in": "r²SCAN+rVV10", "starting_structure": "a guess, made by putting other elements into another crystal's structure, with its cell estimated from like compounds, by learned potentials and a fit to DFT's volumes"}, "ground_state": {"method": "r²SCAN+rVV10", "program": "dft", "energy_above_hull_meV_per_atom": 5, "magnetic_order": "none"}, "notes_on_the_results": {"notes": ["By Löwdin's projections, S1's p orbital along the axis of Vzz holds 1.61 electrons, and the two across it 1.61 each on average; S2's p orbital along the axis of Vzz holds 1.61 electrons, and the two across it 1.61 each on average. These counts move charge from anions to cations, so they compare only between sites with like neighbours, and to about 0.03 electron. In our tests an imbalance of under 0.2 electron followed the gradient poorly.", "Where the asymmetry is near 1, Vzz's sign and axis say little."]}, "run_times": {"this_property": ["r²SCAN+rVV10 single point with electric field gradients (8 atoms, 120 k-points): 42 s on 4 vCPUs (Intel Xeon).", "r²SCAN+rVV10 single point (8 atoms, 120 k-points): 54 s on 4 vCPUs (Intel Xeon).", "Together these used 6.4 vCPU-minutes."]}}